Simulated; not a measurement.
{"formula": "K3Hg3(SO3)2Br5", "space_group": "Pnma", "property": "electric field gradients and quadrupole couplings", "method": {"name": "r²SCAN", "program": "dft", "known_error": "These runs use's own PAW data, which differ from the ground state's."}, "notes": ["The gradients are for atoms at rest. Vzz is the tensor's principal value of largest size. A coupling is the size of eQVzz/h, for the isotope's tabulated quadrupole moment Q (Stone, IAEA, INDC(NDS)-0833, 2021). A site's number counts its element's sites in the structure's order.", "Spin–orbit coupling is left out, which can move the gradients at and beside Hg. In our tests it moved some heavy elements' by next to nothing, and Bi's in Bi₂Se₃ by over half.", "The remaining notes are on the crystal's structure and ground state.", "The gap in r²SCAN is typically 20 to 30% too narrow, by our tests."], "values": {"sites": {"K1": {"Vzz_1e21_V_per_m2": -2.31, "asymmetry": 0.12, "isotope": "39K", "quadrupole_coupling_size_MHz": 3.38, "highest_NQR_line_MHz": 1.69}, "K2": {"Vzz_1e21_V_per_m2": 1.66, "asymmetry": 0.21, "isotope": "39K", "quadrupole_coupling_size_MHz": 2.43, "highest_NQR_line_MHz": 1.22}, "K3": {"Vzz_1e21_V_per_m2": 0.99, "asymmetry": 0.71, "isotope": "39K", "quadrupole_coupling_size_MHz": 1.44, "highest_NQR_line_MHz": 0.779}, "Hg1": {"Vzz_1e21_V_per_m2": -40.8, "asymmetry": 0.34, "Vzz_axis": "towards a neighbouring S", "isotope": "201Hg", "quadrupole_coupling_size_MHz": 382, "highest_NQR_line_MHz": 194}, "Hg2": {"Vzz_1e21_V_per_m2": -45.1, "asymmetry": 0.03, "Vzz_axis": "along its bonds to Br and S", "isotope": "201Hg", "quadrupole_coupling_size_MHz": 422, "highest_NQR_line_MHz": 211}, "Hg3": {"Vzz_1e21_V_per_m2": -46.9, "asymmetry": 0.39, "Vzz_axis": "along a (towards a neighbouring Br)", "isotope": "201Hg", "quadrupole_coupling_size_MHz": 439, "highest_NQR_line_MHz": 225}, "S1": {"Vzz_1e21_V_per_m2": -4.2, "asymmetry": 0.07, "isotope": "33S", "quadrupole_coupling_size_MHz": 7.06, "highest_NQR_line_MHz": 3.53}, "S2": {"Vzz_1e21_V_per_m2": -3.56, "asymmetry": 0.3, "isotope": "33S", "quadrupole_coupling_size_MHz": 5.97, "highest_NQR_line_MHz": 3.03}, "Br1": {"Vzz_1e21_V_per_m2": -21.6, "asymmetry": 0.5, "isotope": "79Br", "quadrupole_coupling_size_MHz": 161, "highest_NQR_line_MHz": 84.0}, "Br2": {"Vzz_1e21_V_per_m2": 42.1, "asymmetry": 0.19, "isotope": "79Br", "quadrupole_coupling_size_MHz": 315, "highest_NQR_line_MHz": 158}, "Br3": {"Vzz_1e21_V_per_m2": 24.8, "asymmetry": 0.37, "isotope": "79Br", "quadrupole_coupling_size_MHz": 185, "highest_NQR_line_MHz": 94.4}, "Br4": {"Vzz_1e21_V_per_m2": 27.8, "asymmetry": 0.32, "isotope": "79Br", "quadrupole_coupling_size_MHz": 207, "highest_NQR_line_MHz": 105}, "Br5": {"Vzz_1e21_V_per_m2": 46.1, "asymmetry": 0.11, "isotope": "79Br", "quadrupole_coupling_size_MHz": 344, "highest_NQR_line_MHz": 172}, "O1": {"Vzz_1e21_V_per_m2": 12.0, "asymmetry": 0.14, "isotope": "17O", "quadrupole_coupling_size_MHz": 7.45, "highest_NQR_line_MHz": 2.23}, "O2": {"Vzz_1e21_V_per_m2": 11.8, "asymmetry": 0.14, "isotope": "17O", "quadrupole_coupling_size_MHz": 7.3, "highest_NQR_line_MHz": 2.18}, "O3": {"Vzz_1e21_V_per_m2": 12.2, "asymmetry": 0.18, "isotope": "17O", "quadrupole_coupling_size_MHz": 7.55, "highest_NQR_line_MHz": 2.25}, "O4": {"Vzz_1e21_V_per_m2": 12.3, "asymmetry": 0.23, "isotope": "17O", "quadrupole_coupling_size_MHz": 7.59, "highest_NQR_line_MHz": 2.25}}}, "structure": {"cell": {"a": 22.537, "b": 6.207, "c": 12.688}, "sites": [["K", "4c", 0.0051, 0.25, 0.1276], ["K", "4c", 0.3823, 0.25, 0.133], ["K", "4c", 0.49, 0.25, 0.8659], ["Hg", "4c", 0.1813, 0.25, 0.3588], ["Hg", "4c", 0.1897, 0.25, 0.8815], ["Hg", "4c", 0.3101, 0.25, 0.6232], ["S", "4c", 0.0793, 0.25, 0.4231], ["S", "4c", 0.0849, 0.25, 0.8404], ["Br", "4c", 0.1849, 0.25, 0.1288], ["Br", "4c", 0.1995, 0.25, 0.6252], ["Br", "4c", 0.2975, 0.25, 0.3651], ["Br", "4c", 0.3042, 0.25, 0.8899], ["Br", "4c", 0.4202, 0.25, 0.6229], ["O", "4c", 0.0377, 0.25, 0.3331], ["O", "4c", 0.0528, 0.25, 0.9407], ["O", "8d", 0.0718, 0.0535, 0.4878], ["O", "8d", 0.0722, 0.054, 0.7778]], "relaxed_in": "r²SCAN", "starting_structure": "a calculated one from the Materials Project"}, "ground_state": {"method": "r²SCAN", "program": "dft", "energy_above_hull_meV_per_atom": 59, "magnetic_order": "none"}, "notes_on_the_results": {"notes": ["We haven't compared a gradient at Hg1, Hg2 and Hg3 with measurement, so the known error doesn't cover it."]}, "run_times": {"this_property": ["r²SCAN single point with electric field gradients (76 atoms, 30 k-points): 68 s on 16 vCPUs (Intel Xeon)."]}}